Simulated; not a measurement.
{"formula": "KPuO(PO4)", "space_group": "C2/c", "property": "effective masses", "method": {"name": "r²SCAN without spin–orbit coupling or phonons, as the bare bands' conductivity masses, averaged over each edge's carriers at 300 K", "program": "The DFT code and BoltzTraP2 26.3.1"}, "notes": ["A carrier's mass is the harmonic mean over directions.", "The distance to the next band is the least at one k-point, among the states within 0.1 eV of the edge.", "A density-of-states mass is that of one band with both spins which would hold as many carriers.", "The moments are held in their order, which a real crystal may have lost at 300 K. Another order, even of nearly the same energy, can halve or double a heavy mass.", "Values are capped at 50 mₑ. A heavier mass is only rough, and the interpolation's noise can make it far too light.", "In reality an actinide's 5f bands are much changed by spin–orbit coupling and by correlation, which are left out, so the figures for any edge that is made of them are only a rough guide.", "Coordinates of k are in the reciprocal axes of the conventional cell.", "The remaining notes are on the crystal's structure and ground state.", "A partly filled 5f shell has several states in r²SCAN, and a calculation can end in one that is up to 0.1 eV per atom above the lowest, with another gap and another ranking of the magnetic orders.", "r²SCAN puts the filled 5f levels of plutonium too high and the empty ones too low, so the real gap may be much wider than r²SCAN's, as it was by 1.5 to 2 eV in our tests of three dioxides.", "With spin–orbit coupling a gap in r²SCAN is usually too narrow, so it needn't be nearer the real one than the gap without.", "r²SCAN can choose the wrong magnetic order, or give one to a crystal that really has none."], "caution": "Some of these results are doubtful; see the notes after them.", "structure": {"cell": {"a": 7.24, "b": 9.564, "c": 7.819, "beta": 115.17}, "sites": [["K", "4e", 0, 0.3388, 0.25], ["Pu", "4a", 0, 0, 0], ["P", "4e", 0, 0.6854, 0.25], ["O", "4e", 0, 0.0719, 0.25], ["O", "8f", 0.0839, 0.221, 0.6368], ["O", "8f", 0.1706, 0.4105, 0.887]], "relaxed_in": "r²SCAN", "starting_structure": "a calculated one from the Alexandria database"}, "values": {"electron_mass_mₑ": 4.2, "electron_masses_by_direction_mₑ": {"along c": 1.4, "along b": "over 50", "normal to the bc plane": "over 50"}, "electron_density_of_states_mass_mₑ": 8.4, "effective_density_of_conduction_states_at_300_K_per_cm3": 6.1e+20, "conduction_bottom_at": "near k = (0.29, 0, −0.01)", "distance_to_the_next_conduction_band_of_its_spin_eV": 0.16, "distance_to_the_conduction_bottom_of_the_other_spin_eV": 1.38, "hole_mass_mₑ": 6.3, "hole_masses_by_direction_mₑ": {"along c": 2.1, "along b": "over 50", "normal to the bc plane": "over 50"}, "hole_density_of_states_mass_mₑ": 11, "effective_density_of_valence_states_at_300_K_per_cm3": 9.6e+20, "valence_top_at": "Γ", "distance_to_the_next_valence_band_of_its_spin_eV": 0.18, "distance_to_the_valence_top_of_the_other_spin_eV": 1.6}, "ground_state": {"method": "r²SCAN", "program": "dft", "energy_above_hull_meV_per_atom": 22, "magnetic_order": "ferromagnetic", "kind_of_order_is_decided_in_this_method": false}, "notes_on_the_results": {"notes": ["The conduction band comes within 0.02 eV of its bottom at Γ too.", "Electrons, whose edge lies at a point near k = (0.29, 0, −0.01): 1.43 mₑ along c, 140 along b and 160 normal to the bc plane, with a harmonic mean of 4.22. Their band comes within 0.02 eV of that edge at Γ, where the gap counts as direct. Their density-of-states mass, that of one band with both spins which would hold as many carriers as all their valleys do, is 8.42 mₑ. At the edge's own wavevector, the next band of its spin lies 0.28 eV higher. Among the states within 0.1 eV of the edge, that vertical distance falls to about 0.16 eV. The other spin's edge lies about 1.38 eV higher.", "Holes, whose edge lies at Γ: 2.12 mₑ along c, 4300 along b and 5700 normal to the bc plane, with a harmonic mean of 6.34. Their density-of-states mass, that of one band with both spins which would hold as many carriers as all their valleys do, is 11.3 mₑ. At the edge's own wavevector, the next band of its spin lies 0.24 eV lower. Among the states within 0.1 eV of the edge, that vertical distance falls to about 0.18 eV. The other spin's edge lies about 1.60 eV lower.", "HSE06 puts the valence top at zone-boundary point k = (0, 1, 0), so the holes' masses may differ from these.", "The gap of these bands, 0.94 eV, is well under HSE06's, 2.70, so their edges may be other states than the real ones, or have other shapes.", "The remaining notes are on the crystal's structure and ground state.", "The ground state's moments on plutonium are the spins alone, without the orbital moments that spin–orbit coupling brings. The real moments on plutonium, and their order, may be quite different, or they may vanish.", "The magnetic order is undecided, since the lowest states are too close to rank with confidence."], "on_the_method": {"known_error": "We have no test on magnets or on bands as narrow as its electrons' and holes', whose masses depend strongly on the functional, and whose real carriers often hop as small polarons."}}, "run_times": {"this_property": ["r²SCAN single point with band energies, 5 runs (16 atoms, 192 k-points, spin-polarised): from 83 s (bands at 287 k-points) to 2.2 min (bands at 320 k-points) on 16 vCPUs (Intel Xeon), summing to 8.2 min.", "BoltzTraP2, band interpolation and Boltzmann transport (16 atoms, 8 bands, 340 irreducible k-points): 6 s on 4 vCPUs (AMD EPYC).", "Together these used 2.2 vCPU-hours."]}}